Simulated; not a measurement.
{"formula": "YCo2Ga", "space_group": "Pmma", "property": "relaxed structure and formation energy", "method": {"name": "r²SCAN", "program": "dft", "known_error": "On magnetic metals in our tests, it missed measured formation enthalpies by 0.08 eV per atom and volumes by 2% on average. Its competing phases and elements may have used any of our builds. Put on one zero, their energies agreed within 0.13 meV per atom in nine of ten, but about one magnetic run in fifty ended in another state."}, "notes": ["A learned potential took the relaxation's first steps, and DFT finished it. No distortion of lower symmetry was looked for, except any that an order of spins or orbitals brings, so the crystal may be unstable against one.", "The hull is built from a list of measured and predicted phases of these elements, in the same method. Most of those were relaxed by a learned potential and then loosely by DFT, which in a few left the potential's cell as it was.", "In our tests the cohesive energies of 22 transition metals missed by 0.4 eV per atom on average, and a compound carries its elements' errors in proportion.", "The states at the Fermi level are averaged over about 0.1 eV.", "A label such as Co1 counts that element's sites, in the structure's order.", "The formation energy is relative to hcp Y (ferromagnetic in r²SCAN, unlike the real metal; the moments lower that metal by about 40 meV per Y atom), ferromagnetic fcc Co (lower in r²SCAN than its usual form) and α-Ga.", "Our list of phases has no other structure of this formula, so none was compared.", "r²SCAN puts the magnetic metals Cr, Fe and Co too low in energy beside many of their compounds, so one that has been made can seem unstable, most of all where that element is among its competing phases. In our tests, the formation energies of CoSb, Co₂P, Zr₂Co, HfCo₂, FeGe, FeSi and Cr₃Si lay about 0.1 to 0.2 eV per atom above measured ones, but those of Pt's alloys with Cr or Fe (CrPt₃, FePt, FePt₃ and Fe₃Pt) lay about as far below.", "r²SCAN can give a metal moments that are too large, or that the real one lacks, and can choose the wrong order."], "caution": "Some of these results are doubtful; see the notes after them.", "structure": {"cell": {"a": 4.871, "b": 3.952, "c": 6.854}, "sites": [["Y", "2e", 0.25, 0, 0.3148], ["Co", "2b", 0, 0.5, 0], ["Co", "2e", 0.25, 0, 0.9027], ["Ga", "2f", 0.25, 0.5, 0.6659]], "relaxed_in": "r²SCAN", "before_relaxation": {"source": "a calculated one from the Alexandria database", "space_group": "Pmma", "cell": {"a": 4.927, "b": 3.969, "c": 6.674}, "sites": [["Y", "2e", 0.25, 0, 0.3045], ["Co", "2b", 0, 0.5, 0], ["Co", "2e", 0.25, 0, 0.8878], ["Ga", "2f", 0.25, 0.5, 0.6649]]}}, "values": {"formation_energy_eV_per_atom": -0.345, "energy_above_hull_meV_per_atom": 38, "cohesive_energy_eV_per_atom": 4.45, "band_gap_eV": 0.0, "states_at_fermi_level_per_eV_per_atom": 0.62, "unenhanced_sommerfeld_coefficient_mJ_per_K2_per_mol_of_atoms": 1.45, "density_g_per_cm3": 6.96, "volume_Å3_per_atom": 16.49, "magnetic_order": "antiferromagnetic", "kind_of_order_is_decided_in_this_method": false, "net_moment_μB_per_formula_unit": 0.0, "dimensions_of_bonding": 3, "is_polar": false, "nearest_neighbours_Å": {"Co–Co": 2.41, "Co–Ga": 2.56, "Y–Co": 2.82}, "neighbours": {"Y": "7 Co (1 at 2.82, 2 at 2.86 and 4 at 3.17 Å), 6 Ga (2 at 3.11 and 4 at 3.14 Å) and 2 Y at 3.52 Å", "Co1": "6 Co (4 at 2.41 and 2 at 2.44 Å), 2 Ga at 2.59 Å and 4 Y at 3.17 Å [icosahedron]", "Co2": "6 Co (4 at 2.41 and 2 at 2.78 Å), 2 Ga at 2.56 Å and 3 Y (1 at 2.82 and 2 at 2.86 Å)", "Ga": "4 Co (2 at 2.56 and 2 at 2.59 Å) and 6 Y (2 at 3.11 and 4 at 3.14 Å)"}, "shortest_distances_of_other_pairs_Å": {"Ga–Ga": 3.33}, "lowest_mixture_of_other_formulas": [{"formula": "YGa", "space_group": "Cmcm", "share_of_atoms": 0.5, "formation_energy_eV_per_atom": -0.764, "structure_is_from": "the Materials Project"}, {"formula": "Co", "share_of_atoms": 0.5}], "energy_above_that_mixture_meV_per_atom": 38}, "notes_on_the_results": {"notes": ["The relaxed crystal is itself among the listed phases, one built by analogy.", "The magnetic order is undecided, since the lowest states are too close to rank with confidence."]}, "run_times": {"relaxation_and_ground_state": ["The learned potential PET-OMat, first guess at the structure, which DFT may not use (8 atoms): 11 s on 4 vCPUs (Intel Xeon).", "r²SCAN single point, 8 runs (8 atoms): from 10 s (336 k-points, light settings) to 47 s (336 k-points, spin-polarised, light settings) on 4 vCPUs (AMD EPYC), summing to 3.1 min.", "r²SCAN single point, 20 runs (spin-polarised): from 11 s (16 atoms, 168 k-points, light settings) to 94 s (16 atoms, 200 k-points, light settings) on 16 vCPUs (AMD EPYC), summing to 10 min.", "r²SCAN relaxation, 4 runs (spin-polarised): from 24 s (8 atoms, 320 k-points, 8 steps) to 55 s (16 atoms, 144 k-points, 9 steps) on 16 vCPUs (AMD EPYC), summing to 3.0 min.", "r²SCAN single point (8 atoms, 336 k-points, spin-polarised, light settings): 62 s on 4 vCPUs (AMD EPYC).", "r²SCAN single point with band energies (16 atoms, 320 k-points, bands at 174 k-points, spin-polarised): 44 s on 16 vCPUs (AMD EPYC).", "Together these used 4.0 vCPU-hours."]}}